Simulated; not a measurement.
{"formula": "BaTeSe", "space_group": "C2", "property": "refractive index and optical absorption", "method": {"name": "r²SCAN+rVV10 by independent particles, moved to HSE06's gap, without excitons, local fields, phonons or spin–orbit coupling", "program": "dft", "known_error": "In our tests on 54 crystals with direct gaps over 1.2 eV, it missed the refractive index measured below the gap by 3% on average, while Abbe numbers were about a quarter too high, and absorption near the edge was often only half the measured."}, "notes": ["Local fields, which are strong in a molecule or a molecular ion, would lower the index most along its bonds, and can halve the birefringence. If p, d or f levels of Te form a band edge, spin–orbit coupling mixes them, which can brighten a weak or forbidden transition, though not one that parity forbids, and can shrink the spread between polarisations.", "The onsets share the error of HSE06's gap. In our tests on 150 semiconductors to which it gave 1 to 4 eV, HSE06 missed the measured gap by 0.3 eV on average, and was up to about 1 eV too narrow in ionic ones.", "Coordinates of k are in the reciprocal axes of the conventional cell.", "The remaining notes are on the crystal's structure and ground state.", "Without spin–orbit coupling, a narrow gap in r²SCAN+rVV10 of a compound of Sb, Te, Hg or Tl can be too wide as well as too narrow."], "caution": "Some of these results are doubtful; see the notes after them.", "values": {"refractive_index_at_long_wavelengths": 2.84, "electronic_permittivity": 8.42, "refractive_index_at_589_nm": 2.78, "refractive_index_at_589_nm_by_polarisation": {"along a": 3.63, "along b": 2.39, "perpendicular to the ab plane": 2.33}, "birefringence_at_long_wavelengths": 1.398, "birefringence_at_589_nm": 1.3, "abbe_number": null, "onset_of_direct_absorption_at_1_per_μm_eV": 1.52, "onset_above_band_gap_eV": 0.29, "onset_of_direct_absorption_at_10_per_μm_eV": 1.68, "direct_absorption_at_589_nm_per_μm": 41, "efficiency_of_an_ideal_solar_cell_0.5_μm_thick_by_direct_absorption_percent": 26.5}, "structure": {"cell": {"a": 10.221, "b": 5.097, "c": 9.586, "beta": 117.81}, "sites": [["Ba", "2a", 0, 0, 0], ["Ba", "2b", 0, 0.2473, 0.5], ["Te", "4c", 0.1576, 0.4973, 0.279], ["Se", "4c", 0.1509, 0.7379, 0.7793]], "relaxed_in": "r²SCAN+rVV10", "starting_structure": "a calculated one from the Alexandria database"}, "ground_state": {"method": "r²SCAN+rVV10", "program": "dft", "energy_above_hull_meV_per_atom": 101, "magnetic_order": "none"}, "notes_on_the_results": {"notes": ["Every transition is moved up by 0.50 eV, which makes the least direct gap 1.34 eV, as in HSE06. The band gap in HSE06 is 1.23 eV, and without phonons nothing is absorbed between the two.", "The transition across r²SCAN+rVV10's least direct gap, at the zone-boundary point k = (0.5, 0.5, −0.5), is forbidden or nearly so: its Kane energy 2|p|²/m is under 0.01 eV. The first transition at that point whose mean Kane energy is 1 eV or more lies 0.69 eV higher.", "Some polarisation reaches 1 per μm at 1.45 eV, and at 1.60 eV all of them do, a spread of 0.16 eV. The first polarisation lies at 10° from a and the last at 39° from c, 69° apart.", "Up to 8 eV, the mean ε₂, smoothed by 0.1 eV, has peaks of 13 at 2.0 eV, 8.1 at 3.8 eV and 6.7 at 5.4 eV.", "Light of 589 nm lies above the direct gap, so the index there is the real part of a complex one, which we haven't tested and which can change fast with the wavelength. The mean index doesn't rise from 656 nm to 486, where it is 3.71 and 1.97, so it has no Abbe number.", "The mean indices, the absorption, its onsets and the efficiency are from n and k averaged over the three principal polarisations, whose permittivities are the eigenvalues of the complex tensor. The electronic permittivity is the mean of those eigenvalues in the static limit, and so needn't be the mean index squared. At 589 nm the three polarisations have indices of 2.33, 2.39 and 3.64, and coefficients 4πk/λ of 2.8, 32 and 88 per μm. The onsets that are given for single polarisations are for linear ones, which needn't be these. Where the polarisations differ much, a real film or powder can be far from their mean, depending on its grains' size and orientation. Strong transitions at lower photon energies push at least one polarisation's ε₁ near or below zero there. Local fields and those transitions' lifetimes would move and weaken that resonance, so the values at this wavelength are only rough.", "Sunlight (AM1.5G) offers 38.5 mA/cm² above the band gap of 1.23 eV, of which a film 500 nm thick on a mirror, with no reflection at its front, absorbs 30.9 by direct transitions. With only the radiative loss of a perfect absorber with that gap, a film's efficiency would be 26.5%.", "Spin–orbit coupling, which is left out, narrows the least direct gap by 0.10 eV, and may move the onsets by as much."]}, "run_times": {"this_property": ["HSE06 single point with band energies (6 atoms, 81 k-points, bands at 9 k-points): 22 s on 16 vCPUs (AMD EPYC).", "r²SCAN+rVV10 single point with independent-particle optics (6 atoms, 192 k-points, 90 bands, k·p interpolation between the k-points): 68 s on 4 vCPUs (Intel Xeon).", "r²SCAN+rVV10 single point with independent-particle optics (6 atoms, 192 k-points, 1 k-point for the optics, 21 empty bands): 47 s on 4 vCPUs (Intel Xeon).", "Together these used 14 vCPU-minutes."]}}